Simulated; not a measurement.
{"formula": "NH4ZnBP2O8", "space_group": "P-1", "property": "relaxed structure and formation energy", "method": {"name": "r²SCAN", "program": "dft", "known_error": "On oxides and halides in our tests, it missed measured formation enthalpies by 0.07 eV per atom and volumes by 1% on average. Its competing phases and elements may have used any of our builds. Put on one zero, their energies agreed within 0.13 meV per atom in nine of ten, but about one magnetic run in fifty ended in another state."}, "notes": ["A learned potential took the relaxation's first steps, and DFT finished it. No distortion of lower symmetry was looked for, except any that an order of spins or orbitals brings, so the crystal may be unstable against one.", "The hull is built from a list of measured and predicted phases of these elements, in the same method. Most of those were relaxed by a learned potential and then loosely by DFT, which in a few left the potential's cell as it was.", "The formation energy leaves out zero-point energy, which matters with so much hydrogen, and in our tests those of compounds rich in N–H bonds lay 0.06 to 0.19 eV per atom below their measured enthalpies.", "A label such as H1 counts that element's sites, in the structure's order.", "Our list of phases has no other structure of this formula, so none was compared.", "The gap in r²SCAN is typically 20 to 30% too narrow, by our tests."], "values": {"formation_energy_eV_per_atom": -1.81, "energy_above_hull_meV_per_atom": 0, "cohesive_energy_eV_per_atom": 4.83, "band_gap_eV": 5.66, "gap_is_direct": false, "least_direct_gap_eV": 5.74, "density_g_per_cm3": 2.68, "volume_Å3_per_atom": 10.36, "magnetic_order": "none", "dimensions_of_bonding": 3, "is_polar": false, "nearest_neighbours_Å": {"N–H": 1.02, "B–O": 1.46, "P–O": 1.51, "Zn–O": 1.93}, "neighbours": {"N": "4 H (1 at 1.02, 2 at 1.03 and 1 at 1.04 Å)", "H1": "1 N at 1.02 Å, facing 1 O at 2.08 Å (N–H···O 153°)", "H2, H3 and H4": "1 N at 1.03 to 1.04 Å, facing 1 O at 1.79 to 1.94 Å (N–H···O 164 to 172°)", "Zn": "4 O (2 at 1.93, 1 at 1.94 and 1 at 1.95 Å) [ZnO₄ tetrahedron, angles 104 to 118°]", "B": "4 O (1 at 1.46, 2 at 1.47 and 1 at 1.48 Å)", "P1 and P2": "4 O at 1.51 to 1.57 Å", "O1, O2, O5 and O6": "1 B at 1.46 to 1.48 Å and 1 P at 1.55 to 1.57 Å (B–O–P 127 to 136°)", "O3, O4, O7 and O8": "1 P at 1.51 to 1.52 Å and 1 Zn at 1.93 to 1.95 Å (P–O–Zn 120 to 130°)"}, "shortest_distances_of_other_pairs_Å": {"Zn–Zn": 3.95}, "lowest_mixture_of_other_formulas": [{"formula": "NH4ZnPO4", "space_group": "P6_3", "share_of_atoms": 0.647, "formation_energy_eV_per_atom": -1.433}, {"formula": "BPO4", "space_group": "I-4", "share_of_atoms": 0.353, "formation_energy_eV_per_atom": -2.48, "structure_is_from": "the Materials Project"}], "energy_above_that_mixture_meV_per_atom": -8}, "measured": ["Measured: density 2.687 g/cm³ (triclinic, X-ray density)."], "structure": {"cell": {"a": 7.424, "b": 7.671, "c": 7.788, "alpha": 61.31, "beta": 77.01, "gamma": 64.89}, "sites": [["N", "2i", 0.2332, 0.3847, 0.2566], ["H", "2i", 0.1043, 0.5047, 0.2644], ["H", "2i", 0.2281, 0.3497, 0.1463], ["H", "2i", 0.2516, 0.248, 0.3861], ["H", "2i", 0.3506, 0.4342, 0.2301], ["Zn", "2i", 0.3076, 0.7479, 0.5458], ["B", "2i", 0.1962, 0.0826, 0.9992], ["P", "2i", 0.0382, 0.089, 0.7004], ["P", "2i", 0.4732, 0.2724, 0.8338], ["O", "2i", 0.0545, 0.084, 0.1661], ["O", "2i", 0.0818, 0.1748, 0.825], ["O", "2i", 0.1099, 0.7164, 0.4498], ["O", "2i", 0.2277, 0.9889, 0.6034], ["O", "2i", 0.2907, 0.2293, 0.9701], ["O", "2i", 0.3396, 0.8678, 0.0353], ["O", "2i", 0.4407, 0.5024, 0.7791], ["O", "2i", 0.4919, 0.2208, 0.6652]], "relaxed_in": "r²SCAN", "before_relaxation": {"source": "a calculated one from the Materials Project", "space_group": "P-1", "cell": {"a": 7.521, "b": 7.832, "c": 7.878, "alpha": 60.64, "beta": 76.66, "gamma": 64.7}, "sites": [["N", "2i", 0.2356, 0.3932, 0.2503], ["H", "2i", 0.1097, 0.5182, 0.2516], ["H", "2i", 0.2317, 0.3577, 0.141], ["H", "2i", 0.2467, 0.2603, 0.382], ["H", "2i", 0.3566, 0.4362, 0.2267], ["Zn", "2i", 0.306, 0.7477, 0.5479], ["B", "2i", 0.1965, 0.0841, 0.9967], ["P", "2i", 0.0406, 0.0869, 0.7008], ["P", "2i", 0.4722, 0.2724, 0.8339], ["O", "2i", 0.0522, 0.0844, 0.1615], ["O", "2i", 0.0845, 0.1755, 0.8206], ["O", "2i", 0.106, 0.7206, 0.4521], ["O", "2i", 0.2303, 0.9859, 0.6059], ["O", "2i", 0.2872, 0.2319, 0.9681], ["O", "2i", 0.3424, 0.8721, 0.0335], ["O", "2i", 0.442, 0.4989, 0.7837], ["O", "2i", 0.4897, 0.2284, 0.6622]]}}, "notes_on_the_results": {"notes": ["Through its 4 O, Zn shares corners with 4 P. Through its 4 O, B shares corners with 4 P. Through its 4 O, each P shares corners with 2 Zn and 2 B. That count leaves out N.", "The formation energy is relative to N₂ molecules, H₂ molecules, hcp Zn, α-rhombohedral B, black P (measured enthalpies usually start from red P or else from white P, which lies higher) and O₂ molecules.", "The relaxed crystal is itself among the listed phases, one from the Materials Project, and the Materials Project or the COD lists a sample in its space group.", "No moments survive from a start with parallel spins.", "The band gap is indirect, from the zone-boundary point k = (0, 0, 0.5) to Γ. The least direct gap lies at Γ. Here k is in the reciprocal axes of the conventional cell."]}, "run_times": {"relaxation_and_ground_state": ["The learned potential PET-MAD, first guess at the structure, which DFT may not use (34 atoms): 24 s on 4 vCPUs (AMD EPYC).", "r²SCAN single point (34 atoms, 3×3×3 k-mesh, spin-polarised): 10 s on 16 vCPUs (AMD EPYC).", "r²SCAN relaxation, 2 runs (34 atoms): 15 s (3×3×3 k-mesh, 7 steps) and 19 s (5×5×5 k-mesh, 2 steps) on 16 vCPUs (AMD EPYC).", "r²SCAN single point with band energies, 2 runs (34 atoms, 3×3×3 k-mesh): 8 s (bands at 14 k-points) and 15 s (bands at 125 k-points) on 16 vCPUs (AMD EPYC).", "Together these used 19 vCPU-minutes."]}}